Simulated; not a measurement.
{"formula": "Gd2BiO2", "space_group": "I4/mmm", "property": "magnetic ground state among collinear orders", "method": {"name": "r²SCAN", "program": "dft", "known_error": "On compounds whose moments are Gd's in our tests, it told rightly whether a magnet has a net moment or is an antiferromagnet in 74 of 88, and gave a net moment to 14 of the 68 antiferromagnets."}, "notes": ["The moments are spins alone, and a site's is that within a sphere whose radius is about 0.4 of its atom's shortest bond.", "The values with spin–orbit coupling rest on a further run, with no atom moved and the spins started along c. All the others leave it out.", "Without a U, r²SCAN can turn an insulating oxide or halide with moments into a metal.", "r²SCAN can choose the wrong magnetic order in a metal."], "caution": "Some of these results are doubtful; see the notes after them.", "values": {"magnetic_order": "antiferromagnetic", "kind_of_order_is_decided_in_this_method": true, "net_moment_μB_per_formula_unit": 0.0, "site_moments_μB": {"Gd": [6.85, -6.85]}, "with_spin_orbit": {"sizes_of_spin_moments_μB": {"Gd": 6.82}}, "without_it_on_the_same_k_points": {"sizes_of_spin_moments_μB": {"Gd": 6.85}}, "list_of_orders": [{"order": "the ground state's order (spins opposed in half of the Gd–Gd pairs at 3.58 Å, all at 3.91 Å and all at 4.54 Å)", "energy_meV_per_magnetic_atom": -8.0}, {"order": "spins opposed in all of the Gd–Gd pairs at 3.58 Å, none at 3.91 Å and all at 4.54 Å", "energy_meV_per_magnetic_atom": -5.9}, {"order": "spins opposed in all of the Gd–Gd pairs at 3.58 Å, none at 3.91 Å and none at 4.54 Å", "energy_meV_per_magnetic_atom": -5.6}, {"order": "spins opposed in half of the Gd–Gd pairs at 3.58 Å, half at 3.91 Å and none at 4.54 Å", "energy_meV_per_magnetic_atom": -5.0}, {"order": "parallel spins", "energy_meV_per_magnetic_atom": 0}]}, "structure": {"cell": {"a": 3.909, "c": 13.64}, "sites": [["Gd", "4e", 0, 0, 0.3335], ["Bi", "2a", 0, 0, 0], ["O", "4d", 0, 0.5, 0.25]], "relaxed_in": "r²SCAN", "starting_structure": "a calculated one from the Materials Project"}, "measured": ["The measured magnetic order is antiferromagnetic, from a kink in the magnetisation, on a powder (quoted by Shibata et al., arXiv:1705.09774, 2017).", "A real order can be non-collinear, or repeat over a longer distance than any of the few arrangements that are calculated."], "ground_state": {"method": "r²SCAN", "program": "dft", "energy_above_hull_meV_per_atom": 0}, "notes_on_the_results": {"notes": ["By their coarse meshes of k-points, the list's energies can be several meV off.", "Spins are opposed in half of the Gd–Gd pairs at 3.58 Å and in all at 3.91 Å.", "This is the lowest state found from eight collinear starts. The list's distances and energies, per Gd, are from rougher runs with fewer k-points, on the structure relaxed from parallel spins. With the full k-points, and relaxed only where that promised a gain, this state lies 8.3 meV per Gd below parallel spins. The list leaves out further states, from −4.5 up."]}}